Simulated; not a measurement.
{"formula": "AlF3", "space_group": "Cmcm", "property": "band gap", "method": {"name": "HSE06, without phonons or spin–orbit coupling, but for the values that name the coupling", "program": "dft"}, "notes": ["The remaining notes are on the crystal's structure and ground state.", "A real form can lie above another if it is made at high pressure or temperature. DFT can also misrank two forms, as r²SCAN puts rutile above anatase, and hcp Co above bcc."], "structure": {"cell": {"a": 6.927, "b": 11.936, "c": 7.083}, "sites": [["Al", "4a", 0, 0, 0], ["Al", "8d", 0.25, 0.25, 0], ["F", "4c", 0, 0.0274, 0.25], ["F", "8f", 0, 0.2861, 0.0355], ["F", "8g", 0.2223, 0.7269, 0.25], ["F", "16h", 0.1841, 0.1051, 0.5313]], "relaxed_in": "r²SCAN", "starting_structure": "a measured one from the Crystallography Open Database"}, "values": {"band_gap_eV": 10.26, "gap_type": "direct", "valence_top_at": "Γ", "conduction_bottom_at": "Γ", "least_direct_gap_eV": 10.26, "band_gap_with_spin_orbit_eV": 10.26}, "measured": ["Measured on AlF3 (R-3c): band gap 11.0 eV (approximate value)."], "ground_state": {"method": "r²SCAN", "program": "dft", "energy_above_hull_meV_per_atom": 8, "band_gap_eV": 8.91, "magnetic_order": "none"}, "notes_on_the_results": {"notes": ["Spin–orbit coupling doesn't change the gap in r²SCAN on this structure, and so is taken not to change HSE06's.", "The remaining notes are on the crystal's structure and ground state.", "The crystal lies 8 meV per atom above another structure of this formula, a measured one (COD 1000467) in space group R-3c."], "on_the_method": {"known_error": "In our tests on 19 halides to which it gave over 6 eV, HSE06 was 2 eV narrower than the measured gap on average."}}, "run_times": {"this_property": ["HSE06 single point with band energies (24 atoms, 3×3×3 k-mesh, bands at 5 k-points): 21 s on 16 vCPUs (AMD EPYC).", "r²SCAN+SOC single point with band energies (24 atoms, 36 k-points, with a search for the band edges over many further k-points): 11 s on 16 vCPUs (AMD EPYC).", "Together these used 8.5 vCPU-minutes.", "Of these, the runs added for a study of the band edges with spin–orbit coupling (methods run: r²SCAN+SOC) used 2.9 vCPU-minutes.", "A calculation may also rest on runs that weren't added for it."]}}